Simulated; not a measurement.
{"film": "amorphous SiBCN with 8% H", "gas": "NH₃", "bond": "B–N", "reaction": "B–N + NH₃ → B–NH₂ + H–N", "method": "Plane-wave PAW DFT in VASP 6.6.1, at Γ, in fixed periodic cells with one molecule and no spin. The learned potential PET-MAD, with D3(BJ), proposed paths from each bond's roomiest sides, chose the bonds that DFT repeats, and chose the optimiser's steps. r²SCAN+rVV10 converged every minimum and saddle on its own forces at 400 eV, and relaxed down both sides of each saddle. Vibrations, and the energies that an outcome or a doubt quotes, are also at those settings. The other energies are single points at those structures, at 600 eV and with harder PAW datasets for most non-metals, in r²SCAN+rVV10, r²SCAN, rev-vdW-DF2 and PBE0-D3(BJ), of which the last three may prefer other structures. The top and the products were also tried as a triplet and with opposed spins, in r²SCAN+rVV10.", "cells": "The film is modelled by 5 periodic cells, with no surface, which were chosen from 12 for a low energy and a wide gap. Each was built from chosen groups, with no dangling bond, by Wooten, Winer and Weaire's bond switching on our own rough springs, at a chosen 2.3 g/cm³, so its chemistry is assumed, and a deposited film has more defects. The learned potential PET-MAD-S 1.6 then relaxed each, with or without a brief anneal, and kept whichever of 20 or more local disturbances lowered it, and r²SCAN+rVV10 relaxed it to zero stress. Relaxing them broke a few bonds in four of the five, so their gaps and their easiest reactions may be those of defects. This record uses 3 of them, with their atoms relaxed again in VASP.", "atoms_in_a_cell": {"Si": 28, "B": 24, "N": 54, "C": 8, "H": 10}, "check_against_measurements": "These reactions missed our check against the literature, which is thin, and covers only H₂O and H₂ at Si–O, Ge–O, Si–Si and Si–N. With zero-point energies, r²SCAN+rVV10's lowest energies of reaction were 0.5 to 1.6 eV under four measured enthalpies, in silica, a sodium silicate and amorphous silicon, with one sign right. That mean error of 1.1 eV, or 530% of their size, misses both our first mark of 35% and the looser 0.3 eV that replaced it. Looking afterwards, we found each measured value between our lowest and typical ones, so these quickly made cells' most strained bonds are probably weaker than those that such measurements see. Only two of three measured orders were right, as H₂ came out harder to free from silicon than from its nitride. Two barriers met their mark of 25% on average, which says little: H₂'s release from silicon was 36% too high, and SiO₂'s typical barrier for H₂O matched a value that a model only extrapolates from the growth of cracks.", "known_errors": "In 14 such reactions of small molecules, all four functionals put the top too low against CCSD(T), by 0.16 to 0.23 eV on average (12 to 18%). So their agreement doesn't bound the error, and a rate may be 10³ to 10⁴ times too high at 25 °C, though tunnelling would raise the true one. Their energies of reaction were 0.03 to 0.05 eV off (4 to 8%). At 26 bonds in films, none of them a sulphide or selenide, our second DFT code agreed in r²SCAN+rVV10 to about 0.01 eV (1 to 2%). So did a 2×2×2 mesh, but for In₂O₃ and silicon's Si–Si, where it was 0.05 to 0.08 eV higher (3 to 13%). The search can miss the molecule's lowest pose near a bond, which leaves a barrier too low. The rest is by the learned potential. In a cell twice as wide, tops moved by 0.05 eV on average (3%) and products by 0.08 eV (13%), mostly down. The choice of random bonds leaves a typical value unsure by about 0.2 eV (11% of a top, and 27% of an energy of reaction), and a lowest value depends on these cells' few most strained bonds. In eight cases of silicon's compounds with no metal, a search with twice the effort moved no lowest or median top or energy of reaction by over 0.07 eV (7% of their mean size).", "definitions": "The molecule H–Y splits across one of the film's bonds M–X, to give M–Y and X–H. Here M is B, X is N, and Y is the molecule's N. Energies over the free gas include the strain of making room in a cell of fixed volume, which a surface would spare, and which can outweigh the bonds' own energies in a dense film or for a large molecule. The molecule reacts alone, inside the film. A second molecule, a surface, a charge or a radical can lower the barrier greatly. Other reactions, as where H goes to an atom that isn't bonded to M, weren't searched, and may be easier or end lower. These products too may lie lower once they have moved further apart. The top is the path's highest saddle, and the barrier counts from the lowest minimum found before it, which is usually the intact molecule near the bond or bound to M. Its way through the film to that minimum isn't included, and may be the slower step. The potential also proposed other forms of the molecule and of the products near the path's two ends, and the ways between those and the path weren't followed. The energy of reaction is that of the products' lowest form found. Where the film relaxed lower once the gas was taken away, energies count from that. Rates are for one bond, by harmonic transition-state theory, with no tunnelling or back reaction. Only the molecule, M, X and X's own H vibrate, none more softly than 60 cm⁻¹. A prefactor goes with the barrier as given, and so holds the zero-point term. The rate at 1 bar is the rate once there times the chance that a molecule is there, in equilibrium with an ideal gas, and free energies have each gas at 1 bar. The film needn't last at these temperatures.", "search": "The cells have 175 such bonds. The potential searched 24 at random, and 24 more whose tops or products were their cell's lowest in a quicker look at the rest. At the random ones it found a saddle at 18, other bonds reacting too or instead at 5 and no path at 1. Those counts aren't DFT's.", "summary_eV": {"the lowest top over the free gas": {"note": "Of the 6 bonds studied, the molecule falls apart with no barrier once it's put there at 1. The lowest start with no barrier lies about 0.5 eV under the free gas, in r²SCAN+rVV10."}, "the barrier at the bond with the lowest top": {"note": "Of the 6 bonds studied, the molecule falls apart with no barrier once it's put there at 1."}, "the lowest energy of reaction": {"r²SCAN+rVV10": -2.26, "r²SCAN": -1.96, "rev-vdW-DF2": -2.18, "PBE0-D3(BJ)": -2.25}, "a typical top over the free gas": {"r²SCAN+rVV10": 1.64, "r²SCAN": 1.95, "rev-vdW-DF2": 1.68, "PBE0-D3(BJ)": 1.5, "note": "It's over 3 bonds. M and X stay bonded at 2 of them."}, "a typical barrier": {"r²SCAN+rVV10": 2.3, "r²SCAN": 2.3, "rev-vdW-DF2": 2.28, "PBE0-D3(BJ)": 2.32, "note": "It's over 3 bonds. M and X stay bonded at 2 of them."}, "a typical energy of reaction": {"r²SCAN+rVV10": 0.07, "r²SCAN": 0.38, "rev-vdW-DF2": 0.12, "PBE0-D3(BJ)": -0.13, "note": "It's over 3 bonds. M and X stay bonded at 2 of them."}}, "methods_agree_on": {"the sign of the lowest energy of reaction": true, "the sign of a typical energy of reaction": false, "the order of the bonds' tops": true, "the order of their energies of reaction": true}, "bonds": [{"cell": 1, "atoms_M_and_X": [47, 82], "chosen_for": "being typical", "outcome": "The path has one saddle. The molecule rests on another atom than M, and the barrier includes its move from there, where it may split more easily. The products' lowest form is 0.38 eV under the path's own end. M and X stay bonded in the products.", "over_the_free_gas_and_the_bare_film_eV": {"before the top": {"r²SCAN+rVV10": -1.31, "r²SCAN": -1.02, "rev-vdW-DF2": -1.31, "PBE0-D3(BJ)": -1.37}, "top": {"r²SCAN+rVV10": 2.2, "r²SCAN": 2.52, "rev-vdW-DF2": 2.06, "PBE0-D3(BJ)": 2.17}, "products": {"r²SCAN+rVV10": 0.17, "r²SCAN": 0.48, "rev-vdW-DF2": 0.11, "PBE0-D3(BJ)": 0.04}}, "barrier_eV": {"r²SCAN+rVV10": 3.51, "r²SCAN": 3.54, "rev-vdW-DF2": 3.37, "PBE0-D3(BJ)": 3.54}, "r²SCAN+rVV10": {"zero-point_energies_to_add_eV": {"before the top": 0.16, "top": -0.02, "products": 0.2}, "top's_imaginary_wavenumber_with_the_rest_of_the_film_held_per_cm": 1279, "bare_film": {"M's_neighbours_Å": "N 1.45, N 1.49, C 1.61", "X's_neighbours_Å": "B 1.45, Si 1.70, Si 1.72", "angles_at_X_from_M_degrees": [104, 116], "distances_Å": {"M–X": 1.45}, "Bader_charges": {"M": 2.12, "X": -2.31}, "gap_at_Γ_eV": {"r²SCAN+rVV10": 2.67, "PBE0-D3(BJ)": 4.09}}, "before the top": {"distances_Å": {"M–X": 1.45, "M–Y": 4.13, "Y–H": 1.03, "X–H": 4.81}, "Bader_charges": {"M": 2.12, "X": -2.31, "Y": -1.42, "H": 0.48}, "Y's_neighbours_Å": "H 1.03, H 1.03, H 1.04, B 1.61", "other_bonds_changed": {"made": {"B–N(Y)": 1}}, "gap_at_Γ_eV": {"r²SCAN+rVV10": 2.57, "PBE0-D3(BJ)": 3.99}}, "top": {"distances_Å": {"M–X": 1.65, "M–Y": 1.63, "Y–H": 1.38, "X–H": 1.23}, "Bader_charges": {"M": 2.02, "X": -2.14, "Y": -1.48, "H": 0.5}, "gap_at_Γ_eV": {"r²SCAN+rVV10": 2.64, "PBE0-D3(BJ)": 4.06}}, "products": {"distances_Å": {"M–X": 1.61, "M–Y": 1.61, "Y–H": 3.33, "X–H": 1.03}, "Bader_charges": {"M": 2.08, "X": -2.01, "Y": -1.62, "H": 0.45}, "Y's_neighbours_Å": "H 1.02, H 1.03, B 1.60, B 1.61", "other_bonds_changed": {"made": {"B–N(Y)": 1}}, "gap_at_Γ_eV": {"r²SCAN+rVV10": 2.71, "PBE0-D3(BJ)": 4.15}}, "atoms_about_M_at_the_top_Å": "B(M) 0.00 0.00 0.00; N -0.74 0.02 -1.42; N(Y) -1.08 0.96 0.75; N(X) 1.21 1.05 0.40; C 0.64 -1.57 0.38; H(H) 0.17 1.56 0.81; H -1.62 1.35 -0.02; B -0.90 -1.40 -1.44; H -1.76 0.65 1.43; Si -0.91 -2.18 1.06; B -0.19 0.88 -2.46; Si 1.65 1.81 -1.10; B 1.16 -2.26 -1.04; Si 1.98 0.66 1.94; N -1.83 -2.18 -0.53; B 1.63 -1.82 1.59; N 1.28 0.90 -2.50; N 0.18 -2.13 -2.07; N -1.19 -1.15 2.51; B -0.72 0.17 3.11; N 0.43 3.03 -1.07; N 2.74 -0.89 1.66; N 0.68 0.75 3.18; N 3.20 2.42 -1.31; Si 0.64 4.30 0.01", "rates": {"25 °C": {"log10_prefactor_per_s": 15.6, "log10_rate_once_there_per_s": -43.8, "log10_rate_at_1_bar_per_s": -43.8, "its_range_over_the_methods": [-44.3, -41.4], "free_energy_of_reaction_eV": 0.84}, "400 °C": {"log10_prefactor_per_s": 14.2, "log10_rate_once_there_per_s": -12.1, "log10_rate_at_1_bar_per_s": -12.2, "its_range_over_the_methods": [-14.0, -11.1], "free_energy_of_reaction_eV": 1.55}, "900 °C": {"log10_prefactor_per_s": 13.9, "log10_rate_once_there_per_s": -1.2, "log10_rate_at_1_bar_per_s": -4.4, "its_range_over_the_methods": [-5.8, -3.8], "free_energy_of_reaction_eV": 2.45}}}}, {"cell": 2, "atoms_M_and_X": [43, 74], "chosen_for": "a low top", "outcome": "The intact molecule has a shallow minimum there, from which a scan found no hump of over 0.06 eV. It then stops short of the products, which lie past a saddle lower than that start.", "over_the_free_gas_and_the_bare_film_eV": {"before the top": {"r²SCAN+rVV10": -0.5, "r²SCAN": -0.22, "rev-vdW-DF2": -0.5, "PBE0-D3(BJ)": -0.59}, "products": {"r²SCAN+rVV10": -1.25, "r²SCAN": -0.99, "rev-vdW-DF2": -1.15, "PBE0-D3(BJ)": -1.37}}, "r²SCAN+rVV10": {"zero-point_energies_to_add_eV": {"before the top": 0.15, "products": 0.13}, "each_step's_start,_saddle_and_end_over_the_path's_start,_at_the_search's_settings,_eV": [[-0.31, -0.26, -0.71]], "bare_film": {"M's_neighbours_Å": "N 1.44, N 1.48, C 1.53", "X's_neighbours_Å": "B 1.48, B 1.50, Si 1.74", "angles_at_X_from_M_degrees": [102, 112], "distances_Å": {"M–X": 1.48}, "Bader_charges": {"M": 2.16, "X": -2.28}, "gap_at_Γ_eV": {"r²SCAN+rVV10": 2.74, "PBE0-D3(BJ)": 4.3}}, "before the top": {"distances_Å": {"M–X": 1.6, "M–Y": 1.62, "Y–H": 1.03, "X–H": 2.59}, "Bader_charges": {"M": 2.19, "X": -2.26, "Y": -1.36, "H": 0.46}, "Y's_neighbours_Å": "H 1.03, H 1.03, H 1.03, B 1.62", "gap_at_Γ_eV": {"r²SCAN+rVV10": 2.66, "PBE0-D3(BJ)": 4.23}}, "products": {"distances_Å": {"M–X": 2.8, "M–Y": 1.42, "Y–H": 2.28, "X–H": 1.03}, "Bader_charges": {"M": 2.17, "X": -2.01, "Y": -1.64, "H": 0.47}, "Y's_neighbours_Å": "H 1.01, H 1.01, B 1.42", "other_bonds_changed": {"made": {"Si–N(X)": 1}}, "gap_at_Γ_eV": {"r²SCAN+rVV10": 2.8, "PBE0-D3(BJ)": 4.36}}, "atoms_about_M_in_the_products_Å": "B(M) 0.00 0.00 0.00; N(Y) 1.17 0.01 0.79; N -1.26 0.28 0.63; C -0.01 -0.29 -1.55; H -1.27 0.34 1.65; H 2.10 -0.07 0.41; H 1.19 0.11 1.80; H(H) 1.37 2.17 0.11; B 1.44 -0.59 -2.14; Si -2.64 -0.49 -0.07; N(X) 0.95 2.53 -0.75; Si -0.81 -1.94 -1.97; B -0.52 2.90 -0.42; Si -0.81 1.23 -2.60; H 0.82 -2.77 1.19; N 2.46 0.37 -2.12; Si 1.83 2.00 -2.18; C -1.51 2.87 -1.61; N -0.26 3.87 0.58; N 0.63 1.70 -3.48; N 3.85 -1.06 1.29; Si 0.95 4.49 -0.65; N 3.41 2.64 -1.85; N 1.77 4.34 -2.32; B 3.13 3.99 -2.03", "rates": {"25 °C": {"free_energy_of_reaction_eV": -0.66}, "400 °C": {"free_energy_of_reaction_eV": -0.04}, "900 °C": {"free_energy_of_reaction_eV": 0.74}}}}, {"cell": 3, "atoms_M_and_X": [31, 57], "chosen_for": "being typical", "outcome": "The path has one saddle. M and X stay bonded in the products.", "over_the_free_gas_and_the_bare_film_eV": {"before the top": {"r²SCAN+rVV10": -0.33, "r²SCAN": -0.01, "rev-vdW-DF2": -0.24, "PBE0-D3(BJ)": -0.55}, "top": {"r²SCAN+rVV10": 0.91, "r²SCAN": 1.23, "rev-vdW-DF2": 0.94, "PBE0-D3(BJ)": 0.72}, "products": {"r²SCAN+rVV10": -0.39, "r²SCAN": -0.07, "rev-vdW-DF2": -0.36, "PBE0-D3(BJ)": -0.6}}, "barrier_eV": {"r²SCAN+rVV10": 1.24, "r²SCAN": 1.24, "rev-vdW-DF2": 1.18, "PBE0-D3(BJ)": 1.26}, "r²SCAN+rVV10": {"zero-point_energies_to_add_eV": {"before the top": 0.17, "top": 0.03, "products": 0.16}, "top's_imaginary_wavenumber_with_the_rest_of_the_film_held_per_cm": 1565, "bare_film": {"M's_neighbours_Å": "N 1.44, N 1.47, C 1.57", "X's_neighbours_Å": "B 1.44, B 1.46, Si 1.81", "angles_at_X_from_M_degrees": [98, 129], "distances_Å": {"M–X": 1.44}, "Bader_charges": {"M": 2.14, "X": -2.27}, "gap_at_Γ_eV": {"r²SCAN+rVV10": 2.25, "PBE0-D3(BJ)": 3.82}}, "before the top": {"distances_Å": {"M–X": 1.53, "M–Y": 1.58, "Y–H": 1.02, "X–H": 2.43}, "Bader_charges": {"M": 2.16, "X": -2.26, "Y": -1.45, "H": 0.48}, "Y's_neighbours_Å": "H 1.02, H 1.02, H 1.06, B 1.58", "gap_at_Γ_eV": {"r²SCAN+rVV10": 2.91, "PBE0-D3(BJ)": 4.5}}, "top": {"distances_Å": {"M–X": 1.62, "M–Y": 1.53, "Y–H": 1.34, "X–H": 1.31}, "Bader_charges": {"M": 2.14, "X": -2.13, "Y": -1.47, "H": 0.49}, "gap_at_Γ_eV": {"r²SCAN+rVV10": 2.92, "PBE0-D3(BJ)": 4.5}}, "products": {"distances_Å": {"M–X": 1.64, "M–Y": 1.52, "Y–H": 2.43, "X–H": 1.03}, "Bader_charges": {"M": 2.15, "X": -1.94, "Y": -1.55, "H": 0.41}, "Y's_neighbours_Å": "H 1.01, H 1.02, B 1.52", "gap_at_Γ_eV": {"r²SCAN+rVV10": 2.84, "PBE0-D3(BJ)": 4.42}}, "atoms_about_M_at_the_top_Å": "B(M) 0.00 0.00 0.00; N(Y) -0.64 -1.17 -0.76; N 1.06 -0.78 0.81; N(X) 0.75 0.50 -1.34; C -0.83 1.18 0.74; H(H) 0.42 -0.76 -1.47; H -0.82 -1.99 -0.19; H -1.47 -1.03 -1.32; B 1.75 0.33 1.39; B -0.36 1.50 2.19; Si -2.56 0.60 0.65; Si 2.04 1.61 -0.79; B 0.04 1.09 -2.51; N 1.01 1.09 2.45; Si 1.76 -2.27 0.26; N 2.90 0.85 0.57; N 1.02 2.98 -0.61; N -3.25 -0.68 -0.30; C -1.32 1.92 -2.63; N 1.79 -2.96 -1.38; N 0.82 0.82 -3.73; H -2.42 -1.33 -2.94; N -0.76 -3.57 -1.89; N 3.09 1.91 -2.08; Si 2.42 1.43 -3.62", "rates": {"25 °C": {"log10_prefactor_per_s": 15.1, "log10_rate_once_there_per_s": -5.8, "log10_rate_at_1_bar_per_s": -11.0, "its_range_over_the_methods": [-16.4, -7.7], "free_energy_of_reaction_eV": 0.24}, "400 °C": {"log10_prefactor_per_s": 14.1, "log10_rate_once_there_per_s": 4.9, "log10_rate_at_1_bar_per_s": -2.5, "its_range_over_the_methods": [-4.9, -1.0], "free_energy_of_reaction_eV": 0.9}, "900 °C": {"log10_prefactor_per_s": 13.9, "log10_rate_once_there_per_s": 8.6, "log10_rate_at_1_bar_per_s": 0.6, "its_range_over_the_methods": [-0.8, 1.5], "free_energy_of_reaction_eV": 1.75}}}}, {"cell": 3, "atoms_M_and_X": [40, 95], "chosen_for": "being typical", "outcome": "The path has one saddle. The barrier counts from another minimum of the molecule's, which lies 1.00 eV under the path's start. The molecule rests on another atom than M, and the barrier includes its move from there, where it may split more easily.", "over_the_free_gas_and_the_bare_film_eV": {"before the top": {"r²SCAN+rVV10": -0.33, "r²SCAN": -0.01, "rev-vdW-DF2": -0.24, "PBE0-D3(BJ)": -0.55}, "top": {"r²SCAN+rVV10": 1.81, "r²SCAN": 2.09, "rev-vdW-DF2": 2.04, "PBE0-D3(BJ)": 1.6}, "products": {"r²SCAN+rVV10": 0.44, "r²SCAN": 0.72, "rev-vdW-DF2": 0.62, "PBE0-D3(BJ)": 0.16}}, "barrier_eV": {"r²SCAN+rVV10": 2.14, "r²SCAN": 2.11, "rev-vdW-DF2": 2.28, "PBE0-D3(BJ)": 2.15}, "r²SCAN+rVV10": {"zero-point_energies_to_add_eV": {"before the top": 0.17, "top": 0.08, "products": 0.23}, "top's_imaginary_wavenumber_with_the_rest_of_the_film_held_per_cm": 706, "bare_film": {"M's_neighbours_Å": "N 1.45, N 1.46, N 1.58", "X's_neighbours_Å": "B 1.52, B 1.58, B 1.74, Si 1.87", "angles_at_X_from_M_degrees": [103, 106, 136], "distances_Å": {"M–X": 1.58}, "Bader_charges": {"M": 2.25, "X": -2.25}, "gap_at_Γ_eV": {"r²SCAN+rVV10": 2.25, "PBE0-D3(BJ)": 3.82}}, "before the top": {"distances_Å": {"M–X": 1.6, "M–Y": 3.39, "Y–H": 1.02, "X–H": 2.58}, "Bader_charges": {"M": 2.23, "X": -2.25, "Y": -1.46, "H": 0.42}, "Y's_neighbours_Å": "H 1.02, H 1.02, H 1.06, B 1.58", "other_bonds_changed": {"made": {"B–N(Y)": 1}}, "gap_at_Γ_eV": {"r²SCAN+rVV10": 2.91, "PBE0-D3(BJ)": 4.5}}, "top": {"distances_Å": {"M–X": 2.74, "M–Y": 1.5, "Y–H": 1.18, "X–H": 1.33}, "Bader_charges": {"M": 2.29, "X": -2.2, "Y": -1.65, "H": 0.52}, "gap_at_Γ_eV": {"r²SCAN+rVV10": 2.02, "PBE0-D3(BJ)": 3.59}}, "products": {"distances_Å": {"M–X": 2.68, "M–Y": 1.52, "Y–H": 2.15, "X–H": 1.01}, "Bader_charges": {"M": 2.28, "X": -1.95, "Y": -1.76, "H": 0.39}, "Y's_neighbours_Å": "H 1.03, H 1.06, B 1.52, B 1.59", "other_bonds_changed": {"made": {"B–N(Y)": 1}}, "gap_at_Γ_eV": {"r²SCAN+rVV10": 2.03, "PBE0-D3(BJ)": 3.59}}, "atoms_about_M_at_the_top_Å": "B(M) 0.00 0.00 0.00; N 0.23 -0.18 1.41; N -1.27 -0.01 -0.71; N(Y) 1.24 0.48 -0.68; H(H) 1.56 -0.64 -0.73; H 1.09 0.88 -1.61; B -1.38 1.45 -0.76; H 1.93 1.00 -0.12; Si 0.71 1.43 1.96; N -0.38 2.14 -1.63; N(X) 1.64 -1.94 -1.02; Si 0.96 -1.47 2.25; N 0.00 2.71 0.96; Si -1.49 -0.72 -2.37; B 1.33 -1.45 -2.37; N 2.41 1.25 1.70; C -0.13 -1.95 -2.58; B 0.53 -3.06 -1.27; N 1.21 -2.98 1.52; N -0.43 -3.68 -0.17; N 3.97 -0.77 0.05; N 2.34 -0.80 -3.21; Si 3.31 -2.28 -0.66; N 3.88 1.88 -0.61; N 1.34 -4.18 -1.98; B 3.72 -1.16 -2.85; N 3.19 -3.82 0.10; N 3.99 -2.48 -2.26", "rates": {"25 °C": {"log10_prefactor_per_s": 14.3, "log10_rate_once_there_per_s": -21.8, "log10_rate_at_1_bar_per_s": -27.3, "its_range_over_the_methods": [-32.1, -23.7], "free_energy_of_reaction_eV": 1.15}, "400 °C": {"log10_prefactor_per_s": 13.5, "log10_rate_once_there_per_s": -2.5, "log10_rate_at_1_bar_per_s": -10.0, "its_range_over_the_methods": [-12.1, -8.4], "free_energy_of_reaction_eV": 1.88}, "900 °C": {"log10_prefactor_per_s": 13.3, "log10_rate_once_there_per_s": 4.1, "log10_rate_at_1_bar_per_s": -4.0, "its_range_over_the_methods": [-5.2, -3.1], "free_energy_of_reaction_eV": 2.83}}}}, {"cell": 3, "atoms_M_and_X": [42, 67], "chosen_for": "a low top", "outcome": "The path has one saddle. M and X stay bonded in the products.", "over_the_free_gas_and_the_bare_film_eV": {"before the top": {"r²SCAN+rVV10": -1.33, "r²SCAN": -1.03, "rev-vdW-DF2": -1.21, "PBE0-D3(BJ)": -1.49}, "top": {"r²SCAN+rVV10": -0.09, "r²SCAN": 0.21, "rev-vdW-DF2": -0.06, "PBE0-D3(BJ)": -0.2}, "products": {"r²SCAN+rVV10": -0.7, "r²SCAN": -0.4, "rev-vdW-DF2": -0.59, "PBE0-D3(BJ)": -0.83}}, "barrier_eV": {"r²SCAN+rVV10": 1.23, "r²SCAN": 1.24, "rev-vdW-DF2": 1.15, "PBE0-D3(BJ)": 1.29}, "r²SCAN+rVV10": {"zero-point_energies_to_add_eV": {"before the top": 0.18, "top": 0.03, "products": 0.15}, "top's_imaginary_wavenumber_with_the_rest_of_the_film_held_per_cm": 1400, "bare_film": {"M's_neighbours_Å": "N 1.46, C 1.64, C 1.72", "X's_neighbours_Å": "B 1.46, Si 1.69, Si 1.74", "angles_at_X_from_M_degrees": [98, 130], "distances_Å": {"M–X": 1.46}, "Bader_charges": {"M": 1.93, "X": -2.31}, "gap_at_Γ_eV": {"r²SCAN+rVV10": 2.25, "PBE0-D3(BJ)": 3.82}}, "before the top": {"distances_Å": {"M–X": 1.51, "M–Y": 1.6, "Y–H": 1.02, "X–H": 2.3}, "Bader_charges": {"M": 1.93, "X": -2.31, "Y": -1.44, "H": 0.44}, "Y's_neighbours_Å": "H 1.02, H 1.03, H 1.05, B 1.60", "gap_at_Γ_eV": {"r²SCAN+rVV10": 2.16, "PBE0-D3(BJ)": 3.77}}, "top": {"distances_Å": {"M–X": 1.62, "M–Y": 1.57, "Y–H": 1.39, "X–H": 1.23}, "Bader_charges": {"M": 1.92, "X": -2.16, "Y": -1.56, "H": 0.5}, "gap_at_Γ_eV": {"r²SCAN+rVV10": 2.12, "PBE0-D3(BJ)": 3.71}}, "products": {"distances_Å": {"M–X": 1.64, "M–Y": 1.5, "Y–H": 2.31, "X–H": 1.03}, "Bader_charges": {"M": 1.93, "X": -2.04, "Y": -1.63, "H": 0.49}, "Y's_neighbours_Å": "H 1.01, H 1.02, B 1.50", "gap_at_Γ_eV": {"r²SCAN+rVV10": 2.1, "PBE0-D3(BJ)": 3.68}}, "atoms_about_M_at_the_top_Å": "B(M) 0.00 0.00 0.00; N(Y) 0.18 1.24 0.94; N(X) -1.59 0.28 -0.09; C 0.19 -1.63 0.46; H(H) -1.05 1.32 0.30; C 0.72 0.46 -1.67; H 0.04 1.03 1.93; H 1.04 1.78 0.79; B 1.51 -0.85 -1.59; B -0.66 -2.41 -0.68; N -1.16 -1.64 -1.82; Si -2.16 -0.21 -1.64; N 2.62 -0.95 -0.63; B 1.75 1.65 -1.56; Si -2.64 -0.06 1.21; B -0.29 0.41 -2.91; N 2.55 1.75 -0.38; N -1.74 -0.82 2.57; N -1.61 1.00 -2.70; H -1.19 3.36 -1.01; B 2.19 0.92 2.98; N -3.56 1.40 1.40; H -0.25 3.88 1.41; N -3.95 -1.15 0.67; N -3.76 -0.79 -1.72; B -3.72 2.59 0.54", "rates": {"25 °C": {"log10_prefactor_per_s": 15.3, "log10_rate_once_there_per_s": -5.5, "log10_rate_at_1_bar_per_s": -5.5, "its_range_over_the_methods": [-6.5, -4.1], "free_energy_of_reaction_eV": -0.08}, "400 °C": {"log10_prefactor_per_s": 14.1, "log10_rate_once_there_per_s": 4.9, "log10_rate_at_1_bar_per_s": 4.7, "its_range_over_the_methods": [2.7, 4.7], "free_energy_of_reaction_eV": 0.57}, "900 °C": {"log10_prefactor_per_s": 13.8, "log10_rate_once_there_per_s": 8.5, "log10_rate_at_1_bar_per_s": 4.9, "its_range_over_the_methods": [3.6, 5.3], "free_energy_of_reaction_eV": 1.4}}}}, {"cell": 3, "atoms_M_and_X": [46, 65], "chosen_for": "low products", "outcome": "The path has one saddle.", "over_the_free_gas_and_the_bare_film_eV": {"before the top": {"r²SCAN": -0.39, "rev-vdW-DF2": -0.63, "PBE0-D3(BJ)": -0.64}, "products": {"r²SCAN+rVV10": -2.26, "r²SCAN": -1.96, "rev-vdW-DF2": -2.18, "PBE0-D3(BJ)": -2.25}}, "r²SCAN+rVV10": {"zero-point_energies_to_add_eV": {"before the top": 0.06, "top": 0.05, "products": 0.13}, "top's_imaginary_wavenumber_with_the_rest_of_the_film_held_per_cm": 1332, "bare_film": {"M's_neighbours_Å": "N 1.47, N 1.51, N 1.51", "X's_neighbours_Å": "B 1.51, Si 1.72, Si 1.73", "angles_at_X_from_M_degrees": [96, 105], "distances_Å": {"M–X": 1.51}, "Bader_charges": {"M": 2.26, "X": -2.31}, "gap_at_Γ_eV": {"r²SCAN+rVV10": 2.25, "PBE0-D3(BJ)": 3.82}}, "before the top": {"distances_Å": {"M–X": 1.51, "M–Y": 5.5, "Y–H": 1.02, "X–H": 7.34}, "Bader_charges": {"M": 2.26, "X": -2.31, "Y": -1.22, "H": 0.41}, "Y's_neighbours_Å": "H 1.02, H 1.02, H 1.02", "gap_at_Γ_eV": {"r²SCAN+rVV10": 2.24, "PBE0-D3(BJ)": 3.81}}, "top": {"distances_Å": {"M–X": 2.81, "M–Y": 2.15, "Y–H": 1.27, "X–H": 1.44}, "Bader_charges": {"M": 2.14, "X": -2.11, "Y": -1.53, "H": 0.47}, "other_bonds_changed": {"made": {"Si–N(Y)": 1}, "parted": {"Si–N": 1}}, "gap_at_Γ_eV": {"r²SCAN+rVV10": 2.29, "PBE0-D3(BJ)": 3.85}}, "products": {"distances_Å": {"M–X": 3.45, "M–Y": 1.41, "Y–H": 4.59, "X–H": 1.01}, "Bader_charges": {"M": 2.26, "X": -1.96, "Y": -1.61, "H": 0.43}, "Y's_neighbours_Å": "H 1.01, H 1.01, B 1.41", "gap_at_Γ_eV": {"r²SCAN+rVV10": 2.35, "PBE0-D3(BJ)": 3.92}}, "atoms_about_M_at_the_top_Å": "B(M) 0.00 0.00 0.00; N 0.70 -1.11 0.03; N -0.76 1.19 -0.13; H(H) 0.54 0.07 -1.82; H -0.88 -1.24 -1.26; N(Y) -0.49 -0.65 -1.99; Si 0.14 2.36 0.76; H -2.48 -0.49 -0.39; B 2.05 -1.52 -0.15; N 1.78 1.81 0.60; H -1.98 0.63 1.70; H -1.27 -0.20 -2.47; N(X) 1.59 1.02 -2.09; Si -2.12 1.70 -1.29; N -2.95 0.21 -0.95; Si 2.10 2.30 -1.07; Si 0.50 1.33 -3.35; Si 0.06 -1.72 -3.25; N 1.13 3.65 -1.61; N 0.45 -0.25 -4.17; N -1.50 -2.42 -3.43; N 0.95 2.74 -4.28; H 2.93 0.76 -4.42", "rates": {"25 °C": {"log10_prefactor_per_s": 11.4, "its_range_over_the_methods": [-109.1, -102.8], "free_energy_of_reaction_eV": -1.68}, "400 °C": {"log10_prefactor_per_s": 10.8, "its_range_over_the_methods": [-46.0, -41.8], "free_energy_of_reaction_eV": -1.08}, "900 °C": {"log10_prefactor_per_s": 10.5, "its_range_over_the_methods": [-24.4, -22.0], "free_energy_of_reaction_eV": -0.31}}}}], "run_times": ["r²SCAN+rVV10 relaxation of the film alone, in VASP, 3 runs (124 atoms): 231 to 258 s each on 16 vCPUs (AMD EPYC, Intel Xeon).", "a search for the reaction's paths with the learned potential PET-MAD and D3(BJ), 3 runs (128 atoms): 4,099 to 5,960 s each on 8 vCPUs (AMD EPYC, Intel Xeon).", "r²SCAN+rVV10 search for the saddle and its two sides, in VASP, with the learned potential PET-MAD choosing the steps, 6 runs (128 atoms): 961 to 5,004 s each on 16 vCPUs (AMD EPYC, Intel Xeon).", "r²SCAN+rVV10 relaxation of the products, in VASP, with the learned potential PET-MAD choosing the steps, 6 runs (128 atoms): 135 to 256 s each on 16 vCPUs (AMD EPYC, Intel Xeon).", "single points in r²SCAN+rVV10, then rev-vdW-DF2, then r²SCAN, then PBE0-D3(BJ), in VASP, 21 runs (4 to 128 atoms): 165 to 1,314 s each on 16 vCPUs (AMD EPYC, Intel Xeon).", "r²SCAN+rVV10 vibrations of the reacting atoms, by finite differences, in VASP, 23 runs (124 to 128 atoms): 401 to 1,824 s each on 16 vCPUs (AMD EPYC, Intel Xeon).", "r²SCAN+rVV10 single points with no spin, opposed spins and as a triplet, in VASP, 11 runs (128 atoms): 379 to 1,339 s each on 16 vCPUs (AMD EPYC, Intel Xeon).", "r²SCAN+rVV10 relaxation of the film once the gas is taken out, in VASP, with the learned potential PET-MAD choosing the steps, 6 runs (124 atoms): 191 to 462 s each on 16 vCPUs (AMD EPYC, Intel Xeon).", "r²SCAN+rVV10 relaxation and vibrations of the free gas, in VASP (4 atoms): 650 s on 16 vCPUs (Intel Xeon)."]}